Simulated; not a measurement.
{"formula": "RbZn4SbO7", "space_group": "P6_3mc", "property": "relaxed structure and formation energy", "method": {"name": "r²SCAN", "program": "dft", "known_error": "On oxides and halides in our tests, it missed measured formation enthalpies by 0.07 eV per atom and volumes by 1% on average. Its competing phases and elements may have used any of our builds. Put on one zero, their energies agreed within 0.13 meV per atom in nine of ten, but about one magnetic run in fifty ended in another state."}, "notes": ["A learned potential took the relaxation's first steps, and DFT finished it. No distortion of lower symmetry was looked for, except any that an order of spins or orbitals brings, so the crystal may be unstable against one.", "The values with spin–orbit coupling rest on a further run, with no atom moved. All the others leave it out.", "The hull is built from a list of measured and predicted phases of these elements, in the same method. Most of those were relaxed by a learned potential and then loosely by DFT, which in a few left the potential's cell as it was.", "A label such as Zn1 counts that element's sites, in the structure's order.", "The formation energy is relative to bcc Rb, hcp Zn, rhombohedral Sb and O₂ molecules.", "Our list of phases has no other structure of this formula, so none was compared.", "The gap of an oxide of Zn, Cd, In or tetravalent Sn in r²SCAN is often half the real one."], "values": {"formation_energy_eV_per_atom": -1.697, "energy_above_hull_meV_per_atom": 0, "cohesive_energy_eV_per_atom": 3.93, "band_gap_eV": 1.65, "gap_is_direct": false, "least_direct_gap_eV": 1.66, "density_g_per_cm3": 5.89, "volume_Å3_per_atom": 12.58, "magnetic_order": "none", "formation_energy_with_spin_orbit_eV_per_atom": -1.694, "band_gap_with_spin_orbit_eV": 1.65, "least_direct_gap_with_spin_orbit_eV": 1.65, "dimensions_of_bonding": 3, "is_polar": true, "nearest_neighbours_Å": {"Zn–O": 1.91, "Sb–O": 2.01, "Rb–O": 3.06}, "neighbours": {"Rb": "12 O (3 at 3.06, 3 at 3.07 and 6 at 3.08 Å) [RbO₁₂ anticuboctahedron]", "Zn1": "4 O (1 at 1.95 and 3 at 1.99 Å) [ZnO₄ tetrahedron]", "Zn2": "4 O (1 at 1.91, 2 at 1.95 and 1 at 1.96 Å) [ZnO₄ tetrahedron, angles 106 to 115°]", "Sb": "6 O (3 at 2.01 and 3 at 2.02 Å) [SbO₆ octahedron]", "O1": "4 Zn (3 at 1.91 and 1 at 1.95 Å)", "O2 and O3": "2 Zn at 1.95 to 1.99 Å, 1 Sb at 2.01 to 2.02 Å and 2 Rb at 3.06 to 3.08 Å"}, "shortest_distances_of_other_pairs_Å": {"Zn–Zn": 2.95, "Zn–Sb": 3.55, "Rb–Zn": 3.58, "Rb–Sb": 3.73}, "lowest_mixture_of_other_formulas": [{"formula": "ZnO", "space_group": "P6_3mc", "share_of_atoms": 0.615, "formation_energy_eV_per_atom": -1.636, "structure_is_from": "the Materials Project"}, {"formula": "RbSbO3", "space_group": "R-3", "share_of_atoms": 0.385, "formation_energy_eV_per_atom": -1.742, "structure_is_by_analogy": true}], "energy_above_that_mixture_meV_per_atom": -20}, "structure": {"cell": {"a": 6.15, "c": 9.988}, "sites": [["Rb", "2b", "1/3", "2/3", 0], ["Zn", "2a", 0, 0, 0.0693], ["Zn", "6c", 0.1733, 0.8267, 0.3152], ["Sb", "2b", "1/3", "2/3", 0.627], ["O", "2a", 0, 0, 0.2642], ["O", "6c", 0.1784, 0.8216, 0.511], ["O", "6c", 0.4883, 0.5117, 0.7416]], "relaxed_in": "r²SCAN", "before_relaxation": {"source": "a guess, made by putting other elements into another crystal's structure, and relaxing or resizing it with learned potentials", "space_group": "P6_3mc", "cell": {"a": 6.153, "c": 9.991}, "sites": [["Rb", "2b", "1/3", "2/3", 0], ["Zn", "2a", 0, 0, 0.0684], ["Zn", "6c", 0.1731, 0.8269, 0.315], ["Sb", "2b", "1/3", "2/3", 0.6272], ["O", "2a", 0, 0, 0.263], ["O", "6c", 0.1783, 0.8217, 0.5106], ["O", "6c", 0.4885, 0.5115, 0.7421]]}}, "notes_on_the_results": {"notes": ["Through its 4 O, each Zn shares corners with 6 Zn (Zn–O–Zn 98 to 113°) and 3 Sb. Through its 6 O, Sb shares corners with 12 Zn. That count leaves out Rb.", "The relaxed crystal is itself among the listed phases, one built by analogy with a form of KZn₄SbO₇.", "No moments survive from a start with parallel spins.", "The band gap is indirect, from a point near k = (0.1, 0, 0) to Γ. At their nearest, the two edges' k-points lie 0.11 Å⁻¹ apart. The least direct gap lies at Γ. Here k is in the reciprocal axes of the conventional cell."]}, "run_times": {"relaxation_and_ground_state": ["The learned potential PET-MAD, first guess at the structure, which DFT may not use (26 atoms): 9 s on 4 vCPUs (Intel Xeon).", "r²SCAN single point, 3 runs (26 atoms): from 14 s (32 k-points) to 33 s (144 k-points) on 4 vCPUs (Intel Xeon), summing to 75 s.", "r²SCAN relaxation (26 atoms, 48 k-points, 4 steps): 13 s on 16 vCPUs (Intel Xeon).", "r²SCAN single point with band energies (26 atoms, 48 k-points, bands at 49 k-points): 13 s on 16 vCPUs (Intel Xeon).", "r²SCAN single point with band energies (26 atoms, 48 k-points, bands at 13 k-points): 31 s on 4 vCPUs (Intel Xeon).", "r²SCAN+SOC single point with band energies (26 atoms, 32 k-points, bands at 10 k-points): 29 s on 16 vCPUs (Intel Xeon).", "Together these used 22 vCPU-minutes."]}}